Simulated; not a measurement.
{"formula": "La2FeSi", "space_group": "R3m", "property": "magnetic moments under pressure", "method": {"name": "r²SCAN+rVV10, from cells of slightly less and more volume with the shape and atoms relaxed, at 0 K", "program": "dft", "known_error": "In our tests of r²SCAN on three strongly magnetic metals, the net moment's fall with pressure was within 12% of the measured one in two of them, but three times too small in YFe₂, and in 29 crystals whose d ln m/d ln V was 1 or more, another meta-GGA found no magnetic order in half, and typically differed by a factor of two in the rest."}, "notes": ["Its molecules, chains or layers are only weakly bound to one another, so the modulus, and any slope per GPa, is rough.", "The remaining notes are on the crystal's structure and ground state.", "r²SCAN puts the magnetic metals Cr, Fe and Co too low in energy beside many of their compounds, so one that has been made can seem unstable, most of all where that element is among its competing phases.", "r²SCAN+rVV10 can give a metal moments that are too large, or that the real one lacks, and can choose the wrong order."], "caution": "Some of these results are doubtful; see the notes after them.", "structure": {"cell": {"a": 4.127, "c": 22.972}, "sites": [["La", "3a", 0, 0, 0], ["La", "3a", 0, 0, 0.1748], ["Fe", "3a", 0, 0, 0.4195], ["Si", "3a", 0, 0, 0.7553]], "relaxed_in": "r²SCAN+rVV10", "starting_structure": "a calculated one from the Alexandria database"}, "values": {"log_moment_slope_with_log_volume": 0.55, "hydrostatic_bulk_modulus_GPa": 29.6}, "ground_state": {"method": "r²SCAN+rVV10", "program": "dft", "energy_above_hull_meV_per_atom": 169, "magnetic_order": "antiferromagnetic"}, "notes_on_the_results": {"notes": ["With 2% less and more volume (steps of 0.02 in ln V), and the shape and atoms relaxed, in the same magnetic order, the pressure changes by +0.56 and −0.63 GPa, which is a bulk modulus of 29.6 GPa. Each 1% of volume changes a by 0.17% and c by 0.66%.", "The integral of the spin density's size, which is 1.05 μB per atom, changes by −1.05% when squeezed and by +1.14% when stretched, so d ln m/d ln V is 0.55.", "Its elastic constants didn't settle whether the structure is mechanically stable, and these results are for it with its symmetry kept."]}, "run_times": {"this_property": ["r²SCAN+rVV10 relaxation in a fixed cell, 7 runs (8 atoms, 432 k-points, spin-polarised): from 48 s (1 step) to 2.4 min (4 steps) on 16 vCPUs (Intel Xeon), summing to 11 min."]}}